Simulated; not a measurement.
{"title": "Ir dissolved in Ti₂N", "series": ["Guests in Ti₂N, between the sites", "Guests in Ti₂N, on the N site", "Guests in Ti₂N, on the Ti site", "Ir in conducting nitrides, between the sites", "Ir in conducting nitrides, on a metal's site", "Ir in conducting nitrides, on a non-metal's site"], "method": "Plane-wave PAW DFT in our DFT code, in a neutral periodic cell of the ideal crystal, of fixed size, at 0 K, with no zero-point energy or spin–orbit coupling. The learned potential PET-MAD-S 1.6 proposed starting structures, and gives none of the values. r²SCAN relaxed them with quicker settings: a 2×2×2 k-mesh, a smearing of 0.2 eV, coarser grids, larger cores for a host's late metals, and plane waves that fade out around 390 eV. r²SCAN's energies are single points at those structures, on a 6×6×6 mesh (interpolated from a coarser one) with that cutoff at 570 eV and a search for lower electronic and magnetic states, and are extrapolated from a smearing of 0.1 eV to none. PBEsol, RPBE and optB86b-vdW gave single points on the coarse mesh, with spin only where r²SCAN has moments and with those structures stretched to each one's own lattice, and take r²SCAN's correction for the mesh.", "definitions": "A solution energy is that of putting one guest atom in the crystal, and is positive where that costs energy. The guest comes from face-centred cubic Ir. A removed host atom goes to a reservoir at either of two limits. Each is where the host meets that pure element (hexagonal close-packed Ti; N₂ gas) or, if that comes first, where the other element's vacancies cost nothing. Each method has its own limits, which are named as in r²SCAN. These are outer bounds, which ignore antisites, the host's other compounds and any that the guest would form. A relaxation volume is by how much the defect would swell the crystal at a fixed shape (which the bulk modulus also assumes), from the cell's pressure. The strain energy is roughly what that swelling would take off the solution energy, and hasn't been taken off. A route's highest saddle includes the making of any vacancy, and so is its activation energy in equilibrium, along its easiest direction. Routes and sites that aren't listed aren't compared, and may be lower.", "known_errors": "These solution energies haven't been checked against measurements. Interstitials' barriers in compounds haven't been checked against measurements. In compounds, activation energies were on average 51% off the measured ones, and 9 of 10 were too high. That misses our mark for the values. In tests, a final mesh 1.6 times as dense moved 9 solution energies by 0.03 eV on average (0.9% of their size, and 0.06 eV at most). Cells of twice the size moved 15 solution energies by 0.05 eV on average (1.4% of their size, and 0.19 eV at most). VASP in our DFT code's place moved 9 solution energies by 0.01 eV on average (0.3% of their size, and 0.03 eV at most).", "doubts": ["Some of these results are doubtful; see the notes after them."], "host": {"name": "Ti₂N", "structure": "anti-rutile", "space_group": "P4_2/mnm (136)", "r²SCAN lattice constants, Å": [4.935, 4.935, 3.023], "r²SCAN bulk modulus, GPa": 217, "supercell": "96 sites, at least 11.57 Å from their images", "formation energy, eV per atom": {"r²SCAN": -1.47, "PBEsol": -1.47, "RPBE": -1.18, "optB86b-vdW": -1.45}, "r²SCAN chemical potentials, in eV from the pure elements'": {"Ti-rich": {"Ti": 0.0, "N": -4.4}, "N-rich": {"Ti": -2.2, "N": 0.0}}}, "sites": {"on the Ti site": {"solution energy, eV": {"against pure Ti": {"r²SCAN": 2.34, "PBEsol": 2.3, "RPBE": 2.21, "optB86b-vdW": 2.26}, "Ti-rich": {"r²SCAN": 2.34, "PBEsol": 2.3, "RPBE": 2.21, "optB86b-vdW": 2.26}, "N-rich": {"r²SCAN": 0.14, "PBEsol": 0.1, "RPBE": 0.44, "optB86b-vdW": 0.08}}, "agreement": "r²SCAN, PBEsol, RPBE and optB86b-vdW put its value against pure Ti from 2.21 to 2.34 eV, a spread of 6% of r²SCAN's value.", "in r²SCAN": {"guest's nearest atoms' distances, Å": {"N": [2.03, 2.17, 2.17]}, "guest's moment, μB": 0.0, "relaxation volume, Å³": -1.5, "those distances in the perfect crystal, Å": {"N": [2.07, 2.07, 2.07]}, "guest's distance from the site, Å": 0.09, "largest move of a host atom, Å": 0.05, "strain energy of the fixed cell, eV": 0.0, "atoms around the guest (x y z from it, Å)": "N -1.44 -1.44 0.00; N 1.10 1.10 -1.52; N 1.10 1.10 1.52; Ti -2.39 -0.38 -1.50; Ti -2.39 -0.38 1.51; Ti -0.38 -2.39 -1.51; Ti -0.38 -2.39 1.51; Ti 2.05 2.05 0.00; Ti -0.41 2.52 -1.51; Ti 2.52 -0.40 -1.51; Ti -0.41 2.51 1.51; Ti 2.52 -0.40 1.52; Ti 0.07 0.07 -3.02; Ti 0.07 0.07 3.02"}}, "on the N site": {"solution energy, eV": {"against pure N": {"r²SCAN": 6.77, "PBEsol": 7.2, "RPBE": 5.96, "optB86b-vdW": 6.93}, "Ti-rich": {"r²SCAN": 2.37, "PBEsol": 2.78, "RPBE": 2.41, "optB86b-vdW": 2.58}, "N-rich": {"r²SCAN": 6.77, "PBEsol": 7.2, "RPBE": 5.96, "optB86b-vdW": 6.93}}, "agreement": "r²SCAN, PBEsol, RPBE and optB86b-vdW put its value against pure N from 5.96 to 7.20 eV, a spread of 18% of r²SCAN's value.", "in r²SCAN": {"guest's nearest atoms' distances, Å": {"Ti": [2.29, 2.29, 2.32, 2.32, 2.47, 2.47]}, "guest's moment, μB": 0.0, "relaxation volume, Å³": 21.6, "those distances in the perfect crystal, Å": {"Ti": [2.07, 2.07, 2.07, 2.07, 2.07, 2.07]}, "guest's distance from the site, Å": 0.35, "largest move of a host atom, Å": 0.45, "strain energy of the fixed cell, eV": 0.27, "atoms around the guest (x y z from it, Å)": "Ti -0.88 0.88 1.93; Ti -0.88 0.88 -1.93; Ti 1.93 1.29 0.00; Ti -1.29 -1.93 0.00; Ti 1.29 -1.29 -1.67; Ti 1.29 -1.29 1.67; N 0.26 -0.26 3.15; N 0.26 -0.26 -3.15; Ti -3.18 1.21 0.00; Ti -1.21 3.18 0.00"}}, "added, as an interstitial": {"solution energy, eV": {"r²SCAN": 3.9, "PBEsol": 4.15, "RPBE": 3.88, "optB86b-vdW": 3.8}, "agreement": "r²SCAN, PBEsol, RPBE and optB86b-vdW put it from 3.80 to 4.15 eV, a spread of 9% of r²SCAN's value.", "in r²SCAN": {"form": "The guest lies off the sites, 1.37 Å from the nearest. Empty or shared sites: Ti (1.4 Å from the guest), N (1.8 Å from the guest). An atom of Ti (2.2 Å from the guest) lies off the sites, 2.07 Å from an atom of N. An atom of N (3.2 Å from the guest) lies off the sites, 1.96 Å from an atom of Ti.", "guest's nearest atoms' distances, Å": {"Ti": [2.17, 2.32, 2.46, 2.47, 2.68], "N": [2.81]}, "guest's moment, μB": 0.0, "relaxation volume, Å³": 16.1, "atoms around the guest (x y z from it, Å)": "Ti -0.72 2.02 -0.35; Ti -1.04 -1.58 1.35; Ti 1.74 -1.72 -0.27; Ti -0.93 -1.45 -1.77; Ti 2.21 0.93 1.22; N 0.68 2.43 1.24; Ti 2.14 0.89 -1.75; Ti -0.31 1.24 2.66; N 0.69 -2.75 1.24; N 0.69 2.44 -1.81; Ti -2.80 0.83 1.26; N 3.17 -0.17 -0.27; N -1.82 -2.62 -0.27; N 0.70 -2.71 -1.77; N -1.81 -0.21 2.78; Ti -2.82 0.84 -1.79; Ti -0.32 1.29 -3.23", "strain energy of the fixed cell, eV": 0.15}}}, "compared": {"Ti-rich": {"lowest of these sites": {"r²SCAN": "Ti site", "PBEsol": "Ti site", "RPBE": "Ti site", "optB86b-vdW": "Ti site"}, "each route's highest saddle over the guest on its lowest site, eV": {"as an interstitial": {"r²SCAN": 2.11, "PBEsol": 2.26, "RPBE": 2.12, "optB86b-vdW": 2.02}, "by Ti vacancies": {"r²SCAN": 5.6, "PBEsol": 5.92, "RPBE": 5.1, "optB86b-vdW": 5.61}}, "lowest of these routes": {"r²SCAN": "as an interstitial", "PBEsol": "as an interstitial", "RPBE": "as an interstitial", "optB86b-vdW": "as an interstitial"}}, "N-rich": {"lowest of these sites": {"r²SCAN": "Ti site", "PBEsol": "Ti site", "RPBE": "Ti site", "optB86b-vdW": "Ti site"}, "each route's highest saddle over the guest on its lowest site, eV": {"as an interstitial": {"r²SCAN": 4.31, "PBEsol": 4.47, "RPBE": 3.9, "optB86b-vdW": 4.2}, "by Ti vacancies": {"r²SCAN": 3.4, "PBEsol": 3.71, "RPBE": 3.32, "optB86b-vdW": 3.43}}, "lowest of these routes": {"r²SCAN": "by Ti vacancies", "PBEsol": "by Ti vacancies", "RPBE": "by Ti vacancies", "optB86b-vdW": "by Ti vacancies"}}}, "notes_on_the_results": {"doubts": ["With the quicker settings r²SCAN also found a structure 0.22 eV under the lowest interstitial, in which the defect has come apart or disordered the host. It isn't counted.", "The route as an interstitial has doubts, which its own record lists."]}, "run_times": ["r²SCAN relaxation of the perfect supercell, in our DFT code (96 atoms): 59 s on 16 vCPUs (AMD EPYC).", "r²SCAN single points at the full cutoff, on the fine mesh with a search for lower electronic states, and on the coarse mesh, in our DFT code (96 atoms): 983 s on 16 vCPUs (AMD EPYC).", "single points in PBEsol, RPBE, optB86b-vdW, in our DFT code (96 atoms): 443 s on 8 vCPUs (Intel Xeon).", "relaxations of a reference crystal or molecule in each functional, in our DFT code, 8 runs (1 to 6 atoms): 7 to 59 s each on 8 vCPUs (AMD EPYC).", "a search for single sites' forms with the learned potential PET-MAD-S 1.6, which only proposes structures, 2 runs (96 atoms): 71 to 87 s each on 4 vCPUs (AMD EPYC).", "r²SCAN relaxations of one site, in our DFT code, 2 runs (96 atoms): 177 to 185 s each on 8 vCPUs (Intel Xeon 6975P-C).", "r²SCAN single points at the full cutoff, on the fine mesh with a search for lower electronic states, and on the coarse mesh, in our DFT code, 6 runs (96 to 97 atoms): 32 to 47 s each on one H100.", "single points in PBEsol, RPBE, optB86b-vdW, in our DFT code, 3 runs (96 to 97 atoms): 10 to 22 s each on one H100.", "a search for forms and paths with the learned potential PET-MAD-S 1.6, which only proposes structures (97 atoms): 2,540 s on 8 vCPUs (AMD EPYC).", "a stretch of the search for the lowest path, which is many r²SCAN relaxations and elastic bands, in our DFT code (97 atoms): 653 s on one H100."]}